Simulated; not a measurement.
{"formula": "EuGdMg2", "space_group": "P4/mmm", "property": "relaxed structure and formation energy", "method": {"name": "r²SCAN", "program": "dft", "known_error": "On alloys and other crystals with few anions or none in our tests, it missed measured formation enthalpies by 0.05 eV per atom and volumes by 1.5% on average. Its competing phases and elements may have used any of our builds. Put on one zero, their energies agreed within 0.13 meV per atom in nine of ten, but about one magnetic run in fifty ended in another state."}, "notes": ["A learned potential took the relaxation's first steps, and DFT finished it. No distortion of lower symmetry was looked for, except any that an order of spins or orbitals brings, so the crystal may be unstable against one.", "The hull is built from a list of measured and predicted phases of these elements, in the same method. Most of those were relaxed by a learned potential and then loosely by DFT, which in a few left the potential's cell as it was.", "The states at the Fermi level are averaged over about 0.1 eV.", "r²SCAN puts Eu's filled 4f levels too high, which narrows the gap of a compound of divalent Eu or closes it, and its volume can be 5% too small.", "r²SCAN can choose the wrong magnetic order in a metal."], "caution": "Some of these results are doubtful; see the notes after them.", "structure": {"cell": {"a": 3.897, "c": 7.972}, "sites": [["Eu", "1a", 0, 0, 0], ["Gd", "1b", 0, 0, 0.5], ["Mg", "2h", 0.5, 0.5, 0.2666]], "relaxed_in": "r²SCAN", "before_relaxation": {"source": "a calculated one from the Alexandria database", "space_group": "P4/mmm", "cell": {"a": 3.867, "c": 8.011}, "sites": [["Eu", "1a", 0, 0, 0], ["Gd", "1b", 0, 0, 0.5], ["Mg", "2h", 0.5, 0.5, 0.2668]]}}, "values": {"formation_energy_eV_per_atom": -0.092, "energy_above_hull_meV_per_atom": 8, "cohesive_energy_eV_per_atom": 2.5, "band_gap_eV": 0.0, "states_at_fermi_level_per_eV_per_atom": 0.92, "unenhanced_sommerfeld_coefficient_mJ_per_K2_per_mol_of_atoms": 2.18, "density_g_per_cm3": 4.91, "volume_Å3_per_atom": 30.27, "magnetic_order": "antiferromagnetic", "kind_of_order_is_decided_in_this_method": true, "net_moment_μB_per_formula_unit": 0.0, "dimensions_of_bonding": 3, "is_polar": false, "nearest_neighbours_Å": {"Gd–Mg": 3.33, "Eu–Mg": 3.48}, "neighbours": {"Eu": "8 Mg at 3.48 Å, 4 Eu at 3.90 Å and 2 Gd at 3.99 Å", "Gd": "8 Mg at 3.33 Å, 4 Gd at 3.90 Å and 2 Eu at 3.99 Å", "Mg": "4 Gd at 3.33 Å and 4 Eu at 3.48 Å"}, "shortest_distances_of_other_pairs_Å": {"Mg–Mg": 3.72}, "lowest_mixture_of_other_formulas": [{"formula": "EuMg", "space_group": "Pmma", "share_of_atoms": 0.5, "formation_energy_eV_per_atom": -0.103, "structure_is_from": "the Materials Project"}, {"formula": "GdMg", "space_group": "P4/mmm", "share_of_atoms": 0.5, "formation_energy_eV_per_atom": -0.096, "structure_is_from": "the Materials Project"}], "energy_above_that_mixture_meV_per_atom": 8}, "notes_on_the_results": {"notes": ["The formation energy is relative to distorted bcc Eu (antiferromagnetic in r²SCAN), ferromagnetic hcp Gd and hcp Mg.", "Learned potentials relaxed some other structures of this formula and put them higher, and DFT didn't calculate them, so one may still be lower. The nearest is in space group Fm-3m, and is estimated to lie about 15 meV per atom higher.", "The relaxed crystal is itself among the listed phases, one from Alexandria.", "In its magnetic order, a distortion strains the crystal by up to 2.2%, which is averaged out in the structure that is given."]}, "run_times": {"relaxation_and_ground_state": ["The learned potential PET-OMat, first guess at the structure, which DFT may not use (4 atoms): 8 s on 4 vCPUs (Intel Xeon).", "r²SCAN single point, 15 runs (spin-polarised): from 11 s (4 atoms, 294 k-points, light settings) to 32 s (8 atoms, 196 k-points, light settings) on 4 vCPUs (Intel Xeon), summing to 5.0 min.", "r²SCAN single point, 4 runs (spin-polarised): from 10 s (16 atoms, 100 k-points, light settings) to 70 s (8 atoms, 864 k-points) on 16 vCPUs (Intel Xeon), summing to 2.0 min.", "r²SCAN relaxation (4 atoms, 300 k-points, spin-polarised, 4 steps): 17 s on 4 vCPUs (Intel Xeon).", "r²SCAN relaxation, 3 runs (spin-polarised): from 10 s (8 atoms, 150 k-points, 6 steps) to 90 s (4 atoms, 1,728 k-points, 5 steps) on 16 vCPUs (Intel Xeon), summing to 2.0 min.", "r²SCAN single point with band energies (8 atoms, 864 k-points, bands at 190 k-points, spin-polarised): 79 s on 16 vCPUs (Intel Xeon).", "Together these used 1.8 vCPU-hours."]}}